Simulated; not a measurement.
{"material": "amorphous Si₁O₀.₄₄N₁.₀₄ on 4H-SiC", "family": "amorphous insulators on GaN and silicon carbide", "design": {"channel": "4H-SiC", "host": "Si", "guest": "Si", "share": 0.4, "nitrogen": 0.7}, "what": "one periodic stack of amorphous Si₁O₀.₄₄N₁.₀₄ and 4H-SiC(0001), with two interfaces", "formula": "C120H24N58O25Si170", "method": "Quenched from the melt with the learned potential PET-MAD, and partly relaxed in r²SCAN with the channel's inner planes held. The barriers use this stack's line-up, HSE06 edges for the channel, and dielectric-dependent PBE0 edges for the vibrating glass. The channel is two mirrored halves, whose backs are capped with hydrogen and face each other across a gap.", "check_against_measurements": {"summary": "Barriers for holes were compared with 18 photoemission values from three groups, mostly of simple oxides on GaN. A change of insulator within one group's values was 0.63 eV off, against 1.03 eV for predicting no change, but among the metal oxides alone it was hardly better than predicting no change. Barriers for electrons failed the same check (1.6 eV off, no better than no change), and oxynitrides, the interface's own dipole and the other properties are unchecked.", "properties": {"barrier for holes": {"bar": "missed, with an error in a change of 0.63 eV, where 0.5 was allowed and predicting no change gives 1.03", "least_change_taken_as_resolved": "0.65 eV"}}, "failed": {"barrier for electrons": "an error in a change of 1.63 eV, against a bar of 0.50 and 1.60 for predicting no change"}}, "known_limit": "Against 12 measured cases on GaN and SiC, ten of this method's conduction edges were within about 0.8 eV, as often high as low. MgO's was about 3 eV too low, and that of an oxide of Al and Ti 1.5 eV too high. So a change in the barrier for electrons between insulators was no better than predicting none.", "caveats": ["By our own rule, a cell is partly crystallised if its cations' strongest Bragg peak is over half a perfect crystal's. Glassy ones have 0.15 to 0.4 of it, and some lie between.", "The hybrid's gaps of these glasses can miss those of real films by about 2 eV either way. Silica's is 9.9 eV against a measured 8.9 (Afanas'ev and Stesmans, 2000), and MgO's barriers on GaN are 2.3 eV for holes and 0.1 for electrons, against a measured 1.2 and 2.8 (Supardan and colleagues, 2019)."], "quench_ps": 13.8, "partly_crystallised": false, "strongest_bragg_peak_of_the_cations": 0.209, "barriers_ev": {"electrons": 2.062, "holes": 0.59}, "r2scan_gap_at_one_k_point_ev": 0.273, "largest_force_left_ev_angstrom": 0.122, "structure_from_learned_potential": {"lattice_angstrom": [[9.228, 5.328, 0.0], [-9.228, 5.328, 0.0], [0.0, 0.0, 46.326]], "sites_fractional": [["Si", 0.0124, 0.5082, 0.5902], ["Si", 0.1732, 0.8371, 0.592], ["Si", 0.0001, 0.0012, 0.5933], ["Si", 0.1745, 0.3378, 0.5928], ["Si", 0.3408, 0.6729, 0.5912], ["Si", 0.336, 0.1608, 0.5924], ["Si", 0.5047, 0.4969, 0.5923], ["Si", 0.6673, 0.8305, 0.5893], ["Si", 0.5108, 0.0035, 0.5922], ["Si", 0.6804, 0.3356, 0.5937], ["Si", 0.8352, 0.6662, 0.5917], ["Si", 0.8451, 0.1743, 0.5913], ["C", 0.1746, 0.6733, 0.5771], ["C", 0.3408, 0.0006, 0.578], ["C", 0.1702, 0.1677, 0.5798], ["C", 0.34, 0.5024, 0.5791], ["C", 0.5051, 0.8364, 0.5769], ["C", 0.5064, 0.3302, 0.5797], ["C", 0.6688, 0.6638, 0.5771], ["C", 0.8364, 0.0022, 0.5782], ["C", 0.6756, 0.1708, 0.5789], ["C", 0.8405, 0.503, 0.5784], ["C", 0.0033, 0.8357, 0.5792], ["C", 0.0099, 0.3386, 0.5772], ["Si", 0.168, 0.6682, 0.5369], ["Si", 0.3347, 0.9999, 0.5374], ["Si", 0.1668, 0.1667, 0.5379], ["Si", 0.3344, 0.5003, 0.5376], ["Si", 0.5004, 0.8339, 0.5367], ["Si", 0.5014, 0.3325, 0.538], ["Si", 0.6665, 0.6655, 0.5369], ["Si", 0.834, 0.0007, 0.5373], ["Si", 0.668, 0.1677, 0.5376], ["Si", 0.8341, 0.5005, 0.5374], ["Si", 0.0004, 0.8337, 0.5378], ["Si", 0.002, 0.3342, 0.5369], ["C", 0.1667, 0.5, 0.5237], ["C", 0.3333, 0.8333, 0.5237], ["C", 0.1667, 1.0, 0.5237], ["C", 0.3333, 0.3333, 0.5237], ["C", 0.5, 0.6667, 0.5237], ["C", 0.5, 0.1667, 0.5237], ["C", 0.6667, 0.5, 0.5237], ["C", 0.8333, 0.8333, 0.5237], ["C", 0.6667, 1.0, 0.5237], ["C", 0.8333, 0.3333, 0.5237], ["C", 0.0, 0.6667, 0.5237], ["C", 0.0, 0.1667, 0.5237], ["Si", 0.1667, 0.5, 0.4829], ["Si", 0.3333, 0.8333, 0.4829], ["Si", 0.1667, 1.0, 0.4829], ["Si", 0.3333, 0.3333, 0.4829], ["Si", 0.5, 0.6667, 0.4829], ["Si", 0.5, 0.1667, 0.4829], ["Si", 0.6667, 0.5, 0.4829], ["Si", 0.8333, 0.8333, 0.4829], ["Si", 0.6667, 1.0, 0.4829], ["Si", 0.8333, 0.3333, 0.4829], ["Si", 0.0, 0.6667, 0.4829], ["Si", 0.0, 0.1667, 0.4829], ["C", 0.1667, 0.6667, 0.4692], ["C", 0.3333, 0.0, 0.4692], ["C", 0.1667, 0.1667, 0.4692], ["C", 0.3333, 0.5, 0.4692], ["C", 0.5, 0.8333, 0.4692], ["C", 0.5, 0.3333, 0.4692], ["C", 0.6667, 0.6667, 0.4692], ["C", 0.8333, 0.0, 0.4692], ["C", 0.6667, 0.1667, 0.4692], ["C", 0.8333, 0.5, 0.4692], ["C", 0.0, 0.8333, 0.4692], ["C", 0.0, 0.3333, 0.4692], ["Si", 0.1667, 0.6667, 0.4285], ["Si", 0.3333, 0.0, 0.4285], ["Si", 0.1667, 0.1667, 0.4285], ["Si", 0.3333, 0.5, 0.4285], ["Si", 0.5, 0.8333, 0.4285], ["Si", 0.5, 0.3333, 0.4285], ["Si", 0.6667, 0.6667, 0.4285], ["Si", 0.8333, 0.0, 0.4285], ["Si", 0.6667, 0.1667, 0.4285], ["Si", 0.8333, 0.5, 0.4285], ["Si", 0.0, 0.8333, 0.4285], ["Si", 0.0, 0.3333, 0.4285], ["C", 1.0, 0.5, 0.415], ["C", 0.1667, 0.8333, 0.415], ["C", 0.0, 0.0, 0.415], ["C", 0.1667, 0.3333, 0.415], ["C", 0.3333, 0.6667, 0.415], ["C", 0.3333, 0.1667, 0.415], ["C", 0.5, 0.5, 0.415], ["C", 0.6667, 0.8333, 0.415], ["C", 0.5, 1.0, 0.415], ["C", 0.6667, 0.3333, 0.415], ["C", 0.8333, 0.6667, 0.415], ["C", 0.8333, 0.1667, 0.415], ["Si", 1.0, 0.5, 0.3741], ["Si", 0.1667, 0.8333, 0.3741], ["Si", 0.0, 0.0, 0.3741], ["Si", 0.1667, 0.3333, 0.3741], ["Si", 0.3333, 0.6667, 0.3741], ["Si", 0.3333, 0.1667, 0.3741], ["Si", 0.5, 0.5, 0.3741], ["Si", 0.6667, 0.8333, 0.3741], ["Si", 0.5, 1.0, 0.3741], ["Si", 0.6667, 0.3333, 0.3741], ["Si", 0.8333, 0.6667, 0.3741], ["Si", 0.8333, 0.1667, 0.3741], ["C", 0.1667, 0.6667, 0.3605], ["C", 0.3333, 0.0, 0.3605], ["C", 0.1667, 0.1667, 0.3605], ["C", 0.3333, 0.5, 0.3605], ["C", 0.5, 0.8333, 0.3605], ["C", 0.5, 0.3333, 0.3605], ["C", 0.6667, 0.6667, 0.3605], ["C", 0.8333, 0.0, 0.3605], ["C", 0.6667, 0.1667, 0.3605], ["C", 0.8333, 0.5, 0.3605], ["C", 0.0, 0.8333, 0.3605], ["C", 0.0, 0.3333, 0.3605], ["H", 0.1667, 0.6667, 0.3374], ["H", 0.3333, 0.0, 0.3374], ["H", 0.1667, 0.1667, 0.3374], ["H", 0.3333, 0.5, 0.3374], ["H", 0.5, 0.8333, 0.3374], ["H", 0.5, 0.3333, 0.3374], ["H", 0.6667, 0.6667, 0.3374], ["H", 0.8333, 0.0, 0.3374], ["H", 0.6667, 0.1667, 0.3374], ["H", 0.8333, 0.5, 0.3374], ["H", 0.0, 0.8333, 0.3374], ["H", 0.0, 0.3333, 0.3374], ["Si", 0.995, 0.5057, 0.0002], ["Si", 0.1589, 0.8318, 0.9982], ["Si", 0.9936, 0.998, 0.0061], ["Si", 0.1566, 0.3413, 0.9996], ["Si", 0.3353, 0.6754, 0.9985], ["Si", 0.3276, 0.1658, 0.9987], ["Si", 0.4864, 0.4937, 0.9992], ["Si", 0.6607, 0.8323, 0.0003], ["Si", 0.5009, 0.0003, 0.0025], ["Si", 0.6579, 0.3254, 0.9996], ["Si", 0.815, 0.6526, 0.9987], ["Si", 0.8336, 0.1772, 0.9996], ["C", 0.1658, 0.671, 0.0127], ["C", 0.3271, 0.9991, 0.0126], ["C", 0.1615, 0.1692, 0.0115], ["C", 0.3271, 0.5027, 0.0125], ["C", 0.4985, 0.8338, 0.0152], ["C", 0.4924, 0.3301, 0.0135], ["C", 0.657, 0.6629, 0.0125], ["C", 0.8291, 0.0029, 0.0123], ["C", 0.6655, 0.1674, 0.0147], ["C", 0.8246, 0.4955, 0.014], ["C", 0.9888, 0.8271, 0.0125], ["C", 0.9954, 0.3389, 0.015], ["Si", 0.1673, 0.6677, 0.0538], ["Si", 0.3322, 0.9997, 0.054], ["Si", 0.1668, 0.1678, 0.0544], ["Si", 0.3324, 0.5012, 0.0539], ["Si", 0.4992, 0.8327, 0.055], ["Si", 0.499, 0.3325, 0.0542], ["Si", 0.6646, 0.6651, 0.0539], ["Si", 0.8323, 0.0007, 0.0548], ["Si", 0.6672, 0.168, 0.0548], ["Si", 0.8313, 0.4985, 0.0543], ["Si", 0.9978, 0.8312, 0.0545], ["Si", 0.9993, 0.3351, 0.0548], ["C", 0.1667, 0.5, 0.0678], ["C", 0.3333, 0.8333, 0.0678], ["C", 0.1667, 1.0, 0.0678], ["C", 0.3333, 0.3333, 0.0678], ["C", 0.5, 0.6667, 0.0678], ["C", 0.5, 0.1667, 0.0678], ["C", 0.6667, 0.5, 0.0678], ["C", 0.8333, 0.8333, 0.0678], ["C", 0.6667, 1.0, 0.0678], ["C", 0.8333, 0.3333, 0.0678], ["C", 0.0, 0.6667, 0.0678], ["C", 0.0, 0.1667, 0.0678], ["Si", 0.1667, 0.5, 0.1087], ["Si", 0.3333, 0.8333, 0.1087], ["Si", 0.1667, 1.0, 0.1087], ["Si", 0.3333, 0.3333, 0.1087], ["Si", 0.5, 0.6667, 0.1087], ["Si", 0.5, 0.1667, 0.1087], ["Si", 0.6667, 0.5, 0.1087], ["Si", 0.8333, 0.8333, 0.1087], ["Si", 0.6667, 1.0, 0.1087], ["Si", 0.8333, 0.3333, 0.1087], ["Si", 0.0, 0.6667, 0.1087], ["Si", 0.0, 0.1667, 0.1087], ["C", 0.1667, 0.6667, 0.1223], ["C", 0.3333, 0.0, 0.1223], ["C", 0.1667, 0.1667, 0.1223], ["C", 0.3333, 0.5, 0.1223], ["C", 0.5, 0.8333, 0.1223], ["C", 0.5, 0.3333, 0.1223], ["C", 0.6667, 0.6667, 0.1223], ["C", 0.8333, 0.0, 0.1223], ["C", 0.6667, 0.1667, 0.1223], ["C", 0.8333, 0.5, 0.1223], ["C", 0.0, 0.8333, 0.1223], ["C", 0.0, 0.3333, 0.1223], ["Si", 0.1667, 0.6667, 0.1631], ["Si", 0.3333, 0.0, 0.1631], ["Si", 0.1667, 0.1667, 0.1631], ["Si", 0.3333, 0.5, 0.1631], ["Si", 0.5, 0.8333, 0.1631], ["Si", 0.5, 0.3333, 0.1631], ["Si", 0.6667, 0.6667, 0.1631], ["Si", 0.8333, 0.0, 0.1631], ["Si", 0.6667, 0.1667, 0.1631], ["Si", 0.8333, 0.5, 0.1631], ["Si", 0.0, 0.8333, 0.1631], ["Si", 0.0, 0.3333, 0.1631], ["C", 1.0, 0.5, 0.1765], ["C", 0.1667, 0.8333, 0.1765], ["C", 0.0, 0.0, 0.1765], ["C", 0.1667, 0.3333, 0.1765], ["C", 0.3333, 0.6667, 0.1765], ["C", 0.3333, 0.1667, 0.1765], ["C", 0.5, 0.5, 0.1765], ["C", 0.6667, 0.8333, 0.1765], ["C", 0.5, 1.0, 0.1765], ["C", 0.6667, 0.3333, 0.1765], ["C", 0.8333, 0.6667, 0.1765], ["C", 0.8333, 0.1667, 0.1765], ["Si", 1.0, 0.5, 0.2174], ["Si", 0.1667, 0.8333, 0.2174], ["Si", 0.0, 0.0, 0.2174], ["Si", 0.1667, 0.3333, 0.2174], ["Si", 0.3333, 0.6667, 0.2174], ["Si", 0.3333, 0.1667, 0.2174], ["Si", 0.5, 0.5, 0.2174], ["Si", 0.6667, 0.8333, 0.2174], ["Si", 0.5, 1.0, 0.2174], ["Si", 0.6667, 0.3333, 0.2174], ["Si", 0.8333, 0.6667, 0.2174], ["Si", 0.8333, 0.1667, 0.2174], ["C", 0.1667, 0.6667, 0.231], ["C", 0.3333, 0.0, 0.231], ["C", 0.1667, 0.1667, 0.231], ["C", 0.3333, 0.5, 0.231], ["C", 0.5, 0.8333, 0.231], ["C", 0.5, 0.3333, 0.231], ["C", 0.6667, 0.6667, 0.231], ["C", 0.8333, 0.0, 0.231], ["C", 0.6667, 0.1667, 0.231], ["C", 0.8333, 0.5, 0.231], ["C", 0.0, 0.8333, 0.231], ["C", 0.0, 0.3333, 0.231], ["H", 0.1667, 0.6667, 0.2541], ["H", 0.3333, 0.0, 0.2541], ["H", 0.1667, 0.1667, 0.2541], ["H", 0.3333, 0.5, 0.2541], ["H", 0.5, 0.8333, 0.2541], ["H", 0.5, 0.3333, 0.2541], ["H", 0.6667, 0.6667, 0.2541], ["H", 0.8333, 0.0, 0.2541], ["H", 0.6667, 0.1667, 0.2541], ["H", 0.8333, 0.5, 0.2541], ["H", 0.0, 0.8333, 0.2541], ["H", 0.0, 0.3333, 0.2541], ["O", 0.7373, 0.9551, 0.8674], ["Si", 0.2121, 0.1669, 0.6941], ["N", 0.1815, 0.474, 0.8668], ["N", 0.4442, 0.7932, 0.7752], ["N", 0.9407, 0.3542, 0.6747], ["N", 0.1232, 0.8224, 0.9615], ["N", 0.3102, 0.9845, 0.7712], ["Si", 0.1459, 0.1374, 0.896], ["Si", 0.4027, 0.9014, 0.7546], ["N", 0.1755, 0.673, 0.6777], ["Si", 0.9668, 0.6242, 0.8025], ["Si", 0.4196, 0.9253, 0.8977], ["Si", 0.0618, 0.1669, 0.8015], ["N", 0.7066, 0.4684, 0.6786], ["N", 0.5001, 0.3568, 0.779], ["Si", 0.1313, 0.0842, 0.7545], ["Si", 0.6345, 0.4629, 0.9491], ["Si", 0.0251, 0.9048, 0.8359], ["N", 0.4618, 0.0367, 0.8702], ["N", 0.9923, 0.3677, 0.9145], ["Si", 0.1449, 0.8394, 0.7566], ["O", 0.538, 0.9769, 0.7308], ["Si", 0.3046, 0.0732, 0.803], ["O", 0.1798, 0.4182, 0.7135], ["N", 0.5609, 0.8984, 0.6761], ["Si", 0.5408, 0.0423, 0.6641], ["Si", 0.6238, 0.8291, 0.7831], ["Si", 0.4838, 0.1311, 0.9497], ["N", 0.988, 0.5024, 0.8231], ["N", 0.2058, 0.963, 0.8314], ["Si", 0.5765, 0.8662, 0.7119], ["N", 0.7372, 0.2734, 0.7923], ["N", 0.7497, 0.9116, 0.7288], ["Si", 0.6411, 0.8254, 0.8908], ["O", 0.2713, 0.1397, 0.8766], ["O", 0.383, 0.0177, 0.6721], ["Si", 0.971, 0.6519, 0.9462], ["N", 0.1805, 0.832, 0.6296], ["Si", 0.2712, 0.7232, 0.7058], ["N", 0.3253, 0.152, 0.9598], ["O", 0.8575, 0.2101, 0.9652], ["O", 0.2944, 0.7545, 0.8907], ["Si", 0.1032, 0.3463, 0.8942], ["Si", 0.3204, 0.651, 0.8691], ["N", 0.4248, 0.2127, 0.8265], ["Si", 0.8262, 0.0758, 0.7486], ["Si", 0.5179, 0.8289, 0.641], ["N", 0.1441, 0.0043, 0.676], ["Si", 0.5208, 0.8581, 0.9502], ["N", 0.3492, 0.6965, 0.6285], ["Si", 0.6761, 0.3769, 0.7722], ["O", 0.7627, 0.7957, 0.906], ["N", 0.0216, 0.8974, 0.7475], ["Si", 0.8042, 0.8156, 0.64], ["N", 0.4973, 0.6756, 0.8717], ["N", 0.5194, 0.0065, 0.966], ["N", 0.1769, 0.3485, 0.6316], ["N", 0.2467, 0.8072, 0.733], ["Si", 0.7666, 0.3464, 0.6665], ["Si", 0.3766, 0.3487, 0.9352], ["O", 0.6596, 0.1876, 0.6794], ["O", 0.5334, 0.3879, 0.919], ["Si", 0.1858, 0.6789, 0.6424], ["N", 0.5017, 0.4712, 0.6303], ["O", 0.3713, 0.713, 0.9636], ["N", 0.0439, 0.1601, 0.6893], ["N", 0.9571, 0.6866, 0.9123], ["Si", 0.4737, 0.3832, 0.8152], ["N", 0.0632, 0.3276, 0.8086], ["N", 0.2903, 0.6745, 0.8318], ["N", 0.481, 0.4721, 0.9623], ["Si", 0.3528, 0.085, 0.8548], ["Si", 0.6592, 0.497, 0.7125], ["N", 0.9669, 0.033, 0.8259], ["Si", 0.2043, 0.9756, 0.9395], ["N", 0.654, 0.8115, 0.6265], ["Si", 0.148, 0.4944, 0.831], ["O", 0.3739, 0.5376, 0.6719], ["Si", 0.823, 0.8019, 0.7421], ["N", 0.7964, 0.6126, 0.9619], ["Si", 0.6698, 0.4953, 0.6431], ["Si", 0.9919, 0.0095, 0.6667], ["O", 0.3759, 0.4595, 0.8261], ["Si", 0.0182, 0.3586, 0.6411], ["Si", 0.4288, 0.8103, 0.8127], ["O", 0.8085, 0.1711, 0.8331], ["O", 0.9717, 0.8769, 0.869], ["Si", 0.0092, 0.2932, 0.7019], ["N", 0.8039, 0.6611, 0.6293], ["N", 0.629, 0.5505, 0.8261], ["O", 0.7821, 0.6614, 0.7225], ["O", 0.8863, 0.2215, 0.7285], ["N", 0.7041, 0.3595, 0.6313], ["N", 0.9938, 0.5135, 0.9631], ["N", 0.3675, 0.0093, 0.9235], ["Si", 0.4483, 0.3297, 0.7428], ["O", 0.9934, 0.1205, 0.7633], ["O", 0.8359, 0.8612, 0.6742], ["Si", 0.6602, 0.0967, 0.8051], ["N", 0.0752, 0.9888, 0.9193], ["O", 0.1368, 0.3554, 0.9652], ["O", 0.3359, 0.2895, 0.6738], ["N", 0.4918, 0.9915, 0.815], ["N", 0.2685, 0.1899, 0.7304], ["O", 0.3135, 0.1259, 0.6273], ["Si", 0.7582, 0.6544, 0.8011], ["Si", 0.8965, 0.3267, 0.8122], ["N", 0.726, 0.0217, 0.78], ["N", 0.0237, 0.1736, 0.8778], ["Si", 0.9933, 0.3605, 0.9492], ["O", 0.8807, 0.2125, 0.6261], ["N", 0.0449, 0.5196, 0.6268], ["N", 0.627, 0.3544, 0.7355], ["N", 0.2347, 0.307, 0.9132], ["N", 0.5736, 0.7766, 0.818], ["N", 0.55, 0.8854, 0.9139], ["N", 0.8066, 0.5434, 0.783], ["N", 0.1978, 0.1428, 0.7884], ["N", 0.7277, 0.7523, 0.7745], ["O", 0.653, 0.8436, 0.9652], ["Si", 0.8865, 0.0791, 0.8538], ["Si", 0.2506, 0.9881, 0.6503], ["O", 0.0952, 0.7058, 0.7791], ["Si", 0.5214, 0.6217, 0.8371], ["N", 0.927, 0.7491, 0.817], ["Si", 0.9328, 0.8213, 0.9029], ["Si", 0.3423, 0.4069, 0.6498], ["N", 0.9627, 0.9761, 0.6299], ["N", 0.628, 0.3037, 0.9618], ["Si", 0.3614, 0.5229, 0.7068], ["N", 0.534, 0.9941, 0.6287], ["N", 0.482, 0.4736, 0.7204], ["N", 0.4151, 0.698, 0.7162]]}, "structure_after_r2scan": {"lattice_angstrom": [[9.228, 5.328, 0.0], [-9.228, 5.328, 0.0], [0.0, 0.0, 46.326]], "sites_fractional": [["Si", 0.0116, 0.5054, 0.5901], ["Si", 0.1727, 0.8345, 0.5919], ["Si", 0.9995, 0.9985, 0.5932], ["Si", 0.174, 0.3352, 0.5926], ["Si", 0.3402, 0.6706, 0.5912], ["Si", 0.3348, 0.1578, 0.5921], ["Si", 0.5041, 0.4946, 0.5922], ["Si", 0.6667, 0.8285, 0.5892], ["Si", 0.5104, 0.0013, 0.5921], ["Si", 0.6796, 0.3332, 0.5934], ["Si", 0.8344, 0.6639, 0.5914], ["Si", 0.8446, 0.1722, 0.5911], ["C", 0.174, 0.6709, 0.5769], ["C", 0.3403, 0.9983, 0.5779], ["C", 0.1697, 0.1656, 0.5797], ["C", 0.3396, 0.5005, 0.579], ["C", 0.5045, 0.8343, 0.5768], ["C", 0.5053, 0.328, 0.5795], ["C", 0.6684, 0.6621, 0.5769], ["C", 0.836, 0.0004, 0.5782], ["C", 0.6751, 0.1685, 0.5787], ["C", 0.84, 0.5008, 0.5783], ["C", 0.0031, 0.8335, 0.5791], ["C", 0.0094, 0.3365, 0.5771], ["Si", 0.168, 0.6678, 0.5368], ["Si", 0.3347, 0.9995, 0.5374], ["Si", 0.1666, 0.1662, 0.5379], ["Si", 0.3344, 0.5, 0.5376], ["Si", 0.5003, 0.8336, 0.5367], ["Si", 0.5012, 0.3319, 0.5379], ["Si", 0.6663, 0.6652, 0.5368], ["Si", 0.8338, 0.0004, 0.5373], ["Si", 0.6678, 0.1672, 0.5376], ["Si", 0.8342, 0.5002, 0.5374], ["Si", 0.0003, 0.8332, 0.5378], ["Si", 0.002, 0.3339, 0.5369], ["C", 0.1667, 0.5, 0.5237], ["C", 0.3333, 0.8333, 0.5237], ["C", 0.1667, 1.0, 0.5237], ["C", 0.3333, 0.3333, 0.5237], ["C", 0.5, 0.6667, 0.5237], ["C", 0.5, 0.1667, 0.5237], ["C", 0.6667, 0.5, 0.5237], ["C", 0.8333, 0.8333, 0.5237], ["C", 0.6667, 1.0, 0.5237], ["C", 0.8333, 0.3333, 0.5237], ["C", 0.0, 0.6667, 0.5237], ["C", 0.0, 0.1667, 0.5237], ["Si", 0.1667, 0.5, 0.4829], ["Si", 0.3333, 0.8333, 0.4829], ["Si", 0.1667, 1.0, 0.4829], ["Si", 0.3333, 0.3333, 0.4829], ["Si", 0.5, 0.6667, 0.4829], ["Si", 0.5, 0.1667, 0.4829], ["Si", 0.6667, 0.5, 0.4829], ["Si", 0.8333, 0.8333, 0.4829], ["Si", 0.6667, 1.0, 0.4829], ["Si", 0.8333, 0.3333, 0.4829], ["Si", 0.0, 0.6667, 0.4829], ["Si", 0.0, 0.1667, 0.4829], ["C", 0.1667, 0.6667, 0.4692], ["C", 0.3333, 0.0, 0.4692], ["C", 0.1667, 0.1667, 0.4692], ["C", 0.3333, 0.5, 0.4692], ["C", 0.5, 0.8333, 0.4692], ["C", 0.5, 0.3333, 0.4692], ["C", 0.6667, 0.6667, 0.4692], ["C", 0.8333, 0.0, 0.4692], ["C", 0.6667, 0.1667, 0.4692], ["C", 0.8333, 0.5, 0.4692], ["C", 0.0, 0.8333, 0.4692], ["C", 0.0, 0.3333, 0.4692], ["Si", 0.1667, 0.6667, 0.4285], ["Si", 0.3333, 0.0, 0.4285], ["Si", 0.1667, 0.1667, 0.4285], ["Si", 0.3333, 0.5, 0.4285], ["Si", 0.5, 0.8333, 0.4285], ["Si", 0.5, 0.3333, 0.4285], ["Si", 0.6667, 0.6667, 0.4285], ["Si", 0.8333, 0.0, 0.4285], ["Si", 0.6667, 0.1667, 0.4285], ["Si", 0.8333, 0.5, 0.4285], ["Si", 0.0, 0.8333, 0.4285], ["Si", 0.0, 0.3333, 0.4285], ["C", 1.0, 0.5, 0.415], ["C", 0.1667, 0.8333, 0.415], ["C", 0.0, 0.0, 0.415], ["C", 0.1667, 0.3333, 0.415], ["C", 0.3333, 0.6667, 0.415], ["C", 0.3333, 0.1667, 0.415], ["C", 0.5, 0.5, 0.415], ["C", 0.6667, 0.8333, 0.415], ["C", 0.5, 1.0, 0.415], ["C", 0.6667, 0.3333, 0.415], ["C", 0.8333, 0.6667, 0.415], ["C", 0.8333, 0.1667, 0.415], ["Si", 1.0, 0.5, 0.3741], ["Si", 0.1667, 0.8333, 0.3741], ["Si", 0.0, 0.0, 0.3741], ["Si", 0.1667, 0.3333, 0.3741], ["Si", 0.3333, 0.6667, 0.3741], ["Si", 0.3333, 0.1667, 0.3741], ["Si", 0.5, 0.5, 0.3741], ["Si", 0.6667, 0.8333, 0.3741], ["Si", 0.5, 1.0, 0.3741], ["Si", 0.6667, 0.3333, 0.3741], ["Si", 0.8333, 0.6667, 0.3741], ["Si", 0.8333, 0.1667, 0.3741], ["C", 0.1667, 0.6667, 0.3605], ["C", 0.3333, 0.0, 0.3605], ["C", 0.1667, 0.1667, 0.3605], ["C", 0.3333, 0.5, 0.3605], ["C", 0.5, 0.8333, 0.3605], ["C", 0.5, 0.3333, 0.3605], ["C", 0.6667, 0.6667, 0.3605], ["C", 0.8333, 0.0, 0.3605], ["C", 0.6667, 0.1667, 0.3605], ["C", 0.8333, 0.5, 0.3605], ["C", 0.0, 0.8333, 0.3605], ["C", 0.0, 0.3333, 0.3605], ["H", 0.1667, 0.6667, 0.3374], ["H", 0.3333, 0.0, 0.3374], ["H", 0.1667, 0.1667, 0.3374], ["H", 0.3333, 0.5, 0.3374], ["H", 0.5, 0.8333, 0.3374], ["H", 0.5, 0.3333, 0.3374], ["H", 0.6667, 0.6667, 0.3374], ["H", 0.8333, 0.0, 0.3374], ["H", 0.6667, 0.1667, 0.3374], ["H", 0.8333, 0.5, 0.3374], ["H", 0.0, 0.8333, 0.3374], ["H", 0.0, 0.3333, 0.3374], ["Si", 0.9945, 0.5044, 0.0001], ["Si", 0.1579, 0.8306, 0.9981], ["Si", 0.9935, 0.9975, 0.0059], ["Si", 0.1564, 0.341, 0.9997], ["Si", 0.3348, 0.6743, 0.9984], ["Si", 0.3274, 0.1653, 0.9984], ["Si", 0.486, 0.4929, 0.999], ["Si", 0.6602, 0.8317, 0.0002], ["Si", 0.5012, 0.9995, 0.0021], ["Si", 0.6579, 0.3245, 0.9994], ["Si", 0.8141, 0.6515, 0.9984], ["Si", 0.8335, 0.1762, 0.9995], ["C", 0.1652, 0.6698, 0.0127], ["C", 0.3273, 0.9988, 0.0124], ["C", 0.1618, 0.1692, 0.0116], ["C", 0.327, 0.5022, 0.0127], ["C", 0.4978, 0.8331, 0.0152], ["C", 0.4926, 0.3299, 0.0135], ["C", 0.6565, 0.6626, 0.0125], ["C", 0.8287, 0.0021, 0.0125], ["C", 0.6652, 0.1667, 0.0146], ["C", 0.8247, 0.4952, 0.014], ["C", 0.9883, 0.8264, 0.0126], ["C", 0.9951, 0.3378, 0.0151], ["Si", 0.1673, 0.6675, 0.0536], ["Si", 0.3323, 0.9996, 0.0537], ["Si", 0.1667, 0.1677, 0.0543], ["Si", 0.3323, 0.5011, 0.0537], ["Si", 0.4991, 0.8326, 0.0549], ["Si", 0.4989, 0.3323, 0.054], ["Si", 0.6644, 0.665, 0.0537], ["Si", 0.8322, 0.0005, 0.0546], ["Si", 0.6674, 0.1679, 0.0546], ["Si", 0.8312, 0.4982, 0.0542], ["Si", 0.9975, 0.8311, 0.0544], ["Si", 0.9991, 0.335, 0.0547], ["C", 0.1667, 0.5, 0.0678], ["C", 0.3333, 0.8333, 0.0678], ["C", 0.1667, 1.0, 0.0678], ["C", 0.3333, 0.3333, 0.0678], ["C", 0.5, 0.6667, 0.0678], ["C", 0.5, 0.1667, 0.0678], ["C", 0.6667, 0.5, 0.0678], ["C", 0.8333, 0.8333, 0.0678], ["C", 0.6667, 1.0, 0.0678], ["C", 0.8333, 0.3333, 0.0678], ["C", 0.0, 0.6667, 0.0678], ["C", 0.0, 0.1667, 0.0678], ["Si", 0.1667, 0.5, 0.1087], ["Si", 0.3333, 0.8333, 0.1087], ["Si", 0.1667, 1.0, 0.1087], ["Si", 0.3333, 0.3333, 0.1087], ["Si", 0.5, 0.6667, 0.1087], ["Si", 0.5, 0.1667, 0.1087], ["Si", 0.6667, 0.5, 0.1087], ["Si", 0.8333, 0.8333, 0.1087], ["Si", 0.6667, 1.0, 0.1087], ["Si", 0.8333, 0.3333, 0.1087], ["Si", 0.0, 0.6667, 0.1087], ["Si", 0.0, 0.1667, 0.1087], ["C", 0.1667, 0.6667, 0.1223], ["C", 0.3333, 0.0, 0.1223], ["C", 0.1667, 0.1667, 0.1223], ["C", 0.3333, 0.5, 0.1223], ["C", 0.5, 0.8333, 0.1223], ["C", 0.5, 0.3333, 0.1223], ["C", 0.6667, 0.6667, 0.1223], ["C", 0.8333, 0.0, 0.1223], ["C", 0.6667, 0.1667, 0.1223], ["C", 0.8333, 0.5, 0.1223], ["C", 0.0, 0.8333, 0.1223], ["C", 0.0, 0.3333, 0.1223], ["Si", 0.1667, 0.6667, 0.1631], ["Si", 0.3333, 0.0, 0.1631], ["Si", 0.1667, 0.1667, 0.1631], ["Si", 0.3333, 0.5, 0.1631], ["Si", 0.5, 0.8333, 0.1631], ["Si", 0.5, 0.3333, 0.1631], ["Si", 0.6667, 0.6667, 0.1631], ["Si", 0.8333, 0.0, 0.1631], ["Si", 0.6667, 0.1667, 0.1631], ["Si", 0.8333, 0.5, 0.1631], ["Si", 0.0, 0.8333, 0.1631], ["Si", 0.0, 0.3333, 0.1631], ["C", 1.0, 0.5, 0.1765], ["C", 0.1667, 0.8333, 0.1765], ["C", 0.0, 0.0, 0.1765], ["C", 0.1667, 0.3333, 0.1765], ["C", 0.3333, 0.6667, 0.1765], ["C", 0.3333, 0.1667, 0.1765], ["C", 0.5, 0.5, 0.1765], ["C", 0.6667, 0.8333, 0.1765], ["C", 0.5, 1.0, 0.1765], ["C", 0.6667, 0.3333, 0.1765], ["C", 0.8333, 0.6667, 0.1765], ["C", 0.8333, 0.1667, 0.1765], ["Si", 1.0, 0.5, 0.2174], ["Si", 0.1667, 0.8333, 0.2174], ["Si", 0.0, 0.0, 0.2174], ["Si", 0.1667, 0.3333, 0.2174], ["Si", 0.3333, 0.6667, 0.2174], ["Si", 0.3333, 0.1667, 0.2174], ["Si", 0.5, 0.5, 0.2174], ["Si", 0.6667, 0.8333, 0.2174], ["Si", 0.5, 1.0, 0.2174], ["Si", 0.6667, 0.3333, 0.2174], ["Si", 0.8333, 0.6667, 0.2174], ["Si", 0.8333, 0.1667, 0.2174], ["C", 0.1667, 0.6667, 0.231], ["C", 0.3333, 0.0, 0.231], ["C", 0.1667, 0.1667, 0.231], ["C", 0.3333, 0.5, 0.231], ["C", 0.5, 0.8333, 0.231], ["C", 0.5, 0.3333, 0.231], ["C", 0.6667, 0.6667, 0.231], ["C", 0.8333, 0.0, 0.231], ["C", 0.6667, 0.1667, 0.231], ["C", 0.8333, 0.5, 0.231], ["C", 0.0, 0.8333, 0.231], ["C", 0.0, 0.3333, 0.231], ["H", 0.1667, 0.6667, 0.2541], ["H", 0.3333, 0.0, 0.2541], ["H", 0.1667, 0.1667, 0.2541], ["H", 0.3333, 0.5, 0.2541], ["H", 0.5, 0.8333, 0.2541], ["H", 0.5, 0.3333, 0.2541], ["H", 0.6667, 0.6667, 0.2541], ["H", 0.8333, 0.0, 0.2541], ["H", 0.6667, 0.1667, 0.2541], ["H", 0.8333, 0.5, 0.2541], ["H", 0.0, 0.8333, 0.2541], ["H", 0.0, 0.3333, 0.2541], ["O", 0.7377, 0.9517, 0.8668], ["Si", 0.2127, 0.1612, 0.694], ["N", 0.1826, 0.4705, 0.8662], ["N", 0.4446, 0.7851, 0.774], ["N", 0.9415, 0.3491, 0.6746], ["N", 0.1202, 0.8199, 0.9615], ["N", 0.3078, 0.9766, 0.7704], ["Si", 0.1449, 0.1326, 0.8955], ["Si", 0.4032, 0.8958, 0.7541], ["N", 0.174, 0.6648, 0.6775], ["Si", 0.9683, 0.6184, 0.8015], ["Si", 0.4195, 0.9228, 0.897], ["Si", 0.0658, 0.1606, 0.8014], ["N", 0.7055, 0.4632, 0.6783], ["N", 0.5023, 0.3506, 0.7787], ["Si", 0.135, 0.0763, 0.7545], ["Si", 0.6317, 0.4596, 0.9489], ["Si", 0.0277, 0.8993, 0.8354], ["N", 0.464, 0.0307, 0.8694], ["N", 0.9965, 0.3674, 0.9144], ["Si", 0.145, 0.8316, 0.7556], ["O", 0.5385, 0.9734, 0.7303], ["Si", 0.3095, 0.0658, 0.803], ["O", 0.1815, 0.4124, 0.7132], ["N", 0.5602, 0.8952, 0.676], ["Si", 0.5415, 0.0393, 0.664], ["Si", 0.6241, 0.823, 0.7823], ["Si", 0.482, 0.1273, 0.9493], ["N", 0.9902, 0.4964, 0.8218], ["N", 0.2085, 0.958, 0.8315], ["Si", 0.5777, 0.8624, 0.7118], ["N", 0.7409, 0.2682, 0.7911], ["N", 0.7513, 0.9067, 0.7282], ["Si", 0.6401, 0.8223, 0.8901], ["O", 0.271, 0.1345, 0.8766], ["O", 0.3846, 0.0174, 0.6717], ["Si", 0.9688, 0.6482, 0.946], ["N", 0.1809, 0.8285, 0.6295], ["Si", 0.2721, 0.716, 0.7053], ["N", 0.3241, 0.1514, 0.9592], ["O", 0.8591, 0.2095, 0.9651], ["O", 0.294, 0.7513, 0.89], ["Si", 0.1044, 0.3434, 0.8938], ["Si", 0.3204, 0.6487, 0.8683], ["N", 0.4259, 0.2087, 0.8266], ["Si", 0.8299, 0.0699, 0.7484], ["Si", 0.5171, 0.8254, 0.641], ["N", 0.1437, 0.999, 0.6757], ["Si", 0.5207, 0.856, 0.9499], ["N", 0.3484, 0.6945, 0.6283], ["Si", 0.6778, 0.3713, 0.7717], ["O", 0.7616, 0.7915, 0.9053], ["N", 0.0225, 0.8909, 0.7466], ["Si", 0.8028, 0.8112, 0.6398], ["N", 0.4977, 0.6737, 0.8708], ["N", 0.5206, 0.0049, 0.9657], ["N", 0.1775, 0.3459, 0.6314], ["N", 0.2488, 0.803, 0.7319], ["Si", 0.7677, 0.3434, 0.6661], ["Si", 0.3733, 0.3413, 0.9354], ["O", 0.6613, 0.1847, 0.6789], ["O", 0.5314, 0.3842, 0.919], ["Si", 0.1846, 0.6747, 0.6424], ["N", 0.5011, 0.4665, 0.6301], ["O", 0.3716, 0.7112, 0.9636], ["N", 0.0437, 0.1541, 0.6891], ["N", 0.9529, 0.6805, 0.9122], ["Si", 0.4758, 0.3784, 0.815], ["N", 0.066, 0.3214, 0.8081], ["N", 0.2912, 0.6699, 0.8309], ["N", 0.4785, 0.4685, 0.9622], ["Si", 0.3552, 0.0806, 0.8551], ["Si", 0.6595, 0.4917, 0.7123], ["N", 0.9687, 0.0272, 0.8257], ["Si", 0.202, 0.9707, 0.9388], ["N", 0.6528, 0.8073, 0.6265], ["Si", 0.1498, 0.4893, 0.8303], ["O", 0.3764, 0.5333, 0.6718], ["Si", 0.8243, 0.7965, 0.7415], ["N", 0.7935, 0.6089, 0.9617], ["Si", 0.6688, 0.4909, 0.643], ["Si", 0.9914, 0.0034, 0.6667], ["O", 0.3774, 0.4556, 0.8252], ["Si", 0.0191, 0.355, 0.641], ["Si", 0.4288, 0.8069, 0.8114], ["O", 0.8103, 0.1657, 0.8322], ["O", 0.9703, 0.8686, 0.8684], ["Si", 0.0104, 0.2879, 0.7019], ["N", 0.8021, 0.6569, 0.6289], ["N", 0.6302, 0.5477, 0.8252], ["O", 0.7828, 0.6559, 0.7219], ["O", 0.889, 0.2167, 0.7285], ["N", 0.7039, 0.3564, 0.631], ["N", 0.9924, 0.5113, 0.963], ["N", 0.3651, 0.0037, 0.9237], ["Si", 0.45, 0.323, 0.7426], ["O", 0.9971, 0.1139, 0.7629], ["O", 0.8342, 0.8552, 0.674], ["Si", 0.6598, 0.0914, 0.8035], ["N", 0.0732, 0.9829, 0.9186], ["O", 0.1385, 0.3573, 0.9654], ["O", 0.3348, 0.2837, 0.6734], ["N", 0.4887, 0.9891, 0.8118], ["N", 0.2706, 0.1836, 0.73], ["O", 0.3113, 0.1215, 0.6269], ["Si", 0.7601, 0.6499, 0.8004], ["Si", 0.899, 0.3206, 0.8113], ["N", 0.7282, 0.0152, 0.7793], ["N", 0.0236, 0.1703, 0.8775], ["Si", 0.9948, 0.3597, 0.949], ["O", 0.881, 0.2099, 0.6258], ["N", 0.0452, 0.5155, 0.6267], ["N", 0.6285, 0.3494, 0.735], ["N", 0.2328, 0.3008, 0.9132], ["N", 0.5737, 0.7733, 0.8172], ["N", 0.5492, 0.8811, 0.9136], ["N", 0.8071, 0.5376, 0.7825], ["N", 0.2004, 0.1347, 0.7882], ["N", 0.7277, 0.7459, 0.7737], ["O", 0.6529, 0.8425, 0.9652], ["Si", 0.8875, 0.0747, 0.8531], ["Si", 0.2508, 0.9844, 0.6501], ["O", 0.0944, 0.6952, 0.7774], ["Si", 0.5225, 0.6186, 0.8363], ["N", 0.9312, 0.7462, 0.8154], ["Si", 0.9309, 0.8162, 0.9022], ["Si", 0.3423, 0.4023, 0.6497], ["N", 0.9612, 0.9708, 0.6298], ["N", 0.6249, 0.3005, 0.9618], ["Si", 0.3632, 0.5175, 0.7067], ["N", 0.5352, 0.991, 0.6286], ["N", 0.4826, 0.4663, 0.72], ["N", 0.4169, 0.6932, 0.7156]]}, "definitions": "The barrier for holes is the channel's valence edge less the insulator's, and that for electrons is the insulator's conduction edge less the channel's. By our own rule, the glass's valence edge passes over one filled level for every 20 anions, which in oxides usually puts it 0.2 to 0.7 eV under the highest, and with nitrogen can put it further. Its conduction edge passes over up to as many empty levels that are spread over fewer than ten atoms.", "run_times": ["r²SCAN and HSE06 on the channel's crystal (8 atoms): 8 s on 16 vCPUs (Intel Xeon).", "melt, quench and vibrations of the glass with PET-MAD, 6 runs (129 atoms): 2,822 to 3,154 s each on 4 vCPUs (AMD EPYC).", "r²SCAN relaxation of the glass in the DFT code, 5 runs (129 atoms): 83 to 142 s each on 16 vCPUs (AMD EPYC, Intel Xeon).", "levels of the glass in the DFT code, once with HSE06 and twice with dielectric-dependent PBE0, 5 runs (129 atoms): 141 to 441 s each on 16 vCPUs (AMD EPYC, Intel Xeon).", "r²SCAN relaxation of the glass in the DFT code, with no result: 363 s on 16 vCPUs (Intel Xeon).", "melt and quench of the insulator on the channel with PET-MAD, 10 runs (301 atoms): 1,222 to 1,950 s each on 16 vCPUs (AMD EPYC).", "r²SCAN relaxation of the stack in the DFT code, 10 runs (397 atoms): 173 to 459 s each on 16 vCPUs (Intel Xeon)."]}